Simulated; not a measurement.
{"formula": "Zn3WN4", "space_group": "Pmn2_1", "property": "barrier to an ion's migration", "of": {"ion": "Zn", "charge": 2, "mechanism": "interstitial", "path": "the easiest"}, "method": {"name": "HSE06 in a supercell, on paths from nudged elastic bands in the learned potential PET-MAD", "program": "The DFT code, with UPET 0.3.1 and ASE 3.30 for the paths", "known_error": "In our tests on 21 barriers of charged defects in insulators, nearly all of them vacancies, HSE06 missed the measured one by 0.16 eV on average and was too low in 17, where r²SCAN missed by 0.13 eV."}, "notes": ["The barrier is the least energy, above the lowest form of one isolated interstitial, at which the hops that were found join into an endless path. The energy to make the interstitial, its binding to other defects, and zero-point motion are left out.", "The supercell has 64 atoms and repeats every 10.1 Å, with the crystal's lattice held. The interstitial is made by adding Zn²⁺, against a uniform background charge, so no polaron goes with it. The lattice is r²SCAN's, and HSE06's own could give another barrier. The potential has no notion of charge, so its own energies may be those of another charge.", "The potential's own figures, the hops' lengths and the size corrections come from structures that the learned potential PET-MAD relaxed and DFT didn't. The potential was trained on r²SCAN, and has no notion of charge.", "Each energy has its own size correction, for the strain between the defect and its periodic copies, which the potential finds in a cell of 256 atoms.", "HSE06 samples the supercell's whole zone with one special k-point.", "The search follows a limited number of forms and hops, and can miss a lower path.", "Fixed settings of the search for hops, unless a run says otherwise: BFGS relaxes the defect's forms to 0.015 eV/Å or for 150 steps, whichever comes first. Each hop is first relaxed halfway along, in up to 5 of the roomiest ways past the atoms in between. Only hops that may bear on a barrier, and a few more, get a band, by one of those ways. Another way gets one only if its middle lies below that band's top, so a lower way can be missed. A band starts with 5 to 9 images between its ends, and has springs of 1 eV/Å² and the improved tangent. FIRE moves it to 0.3 eV/Å or for 25 steps, and then, with its top image climbing and looser limits for the others, to 0.04 eV/Å or for 80 steps. A band that passes a resting place is split there. A top image that hasn't settled is then moved on its own, by BFGS. A hop is given up if its ends relax to other places, if over 0.12 eV/Å is left on its top image, or if an atom jumps over 2.2 Å between images. In a larger cell BFGS relaxes each form and saddle to 0.01 eV/Å or for 110 steps, with a saddle kept from moving along its unstable mode, or along its band if none is found. It counts as lost there if its fastest atom's distance to one of its 4 nearest neighbours changes by over 0.3 Å. Any band still running 120 minutes into the search is stopped, and so is any relaxation at 180 minutes.", "Fixed settings of the denser bands in PET-MAD: up to 12 hops that still have no saddle, and may decide the easiest path or the barrier that was asked for, get such bands from two starts, and keep the lower. Those have 7 to 35 images between their ends, whatever number the run has set, and springs of 5 eV/Å². FIRE moves them whole for up to 250 steps, and only then do their top images climb, by BFGS. They are given up 220 minutes into the search, and in this potential the search's other two limits on time are 180 minutes longer than usual.", "Fixed settings of DFT's correction of a hop: it takes up to 10 quasi-Newton steps, which start from the potential's force constants and move no atom over 0.2 Å. They end once the next is predicted to change the energy by under 0.02 eV, or 0.06 after the last that is allowed, and that change is added. A saddle whose first forces reach 0.15 eV/Å (rms) is also tested by a step off it, if any step is left. HSE06 takes its own such steps after the semilocal functional's, from that one's geometry and force constants wherever it has settled the cell.", "The values leave out spin–orbit coupling.", "The remaining notes are on the crystal's structure and ground state.", "The gap in r²SCAN is typically 20 to 30% too narrow, by our tests."], "structure": {"cell": {"a": 6.514, "b": 5.634, "c": 5.309}, "sites": [["Zn", "2a", 0, 0.1676, 0], ["Zn", "4b", 0.2487, 0.3324, 0.4993], ["W", "2a", 0, 0.83, 0.5], ["N", "2a", 0, 0.1433, 0.6163], ["N", "2a", 0, 0.8292, 0.1498], ["N", "4b", 0.2366, 0.6735, 0.6159]], "relaxed_in": "r²SCAN", "starting_structure": "a calculated one from the Materials Project"}, "values": {"barrier_eV": 0.33, "path_crosses_the_crystal": "in the ac plane", "hops_calculated_in_DFT": [{"between": "form B and form B", "atoms_move_by_Å": [2.37, 2.29], "saddle_above_the_lowest_form_eV": 0.33}], "energy_above_the_lowest_form_eV": {"form B": 0.0, "form A": 0.08}, "neighbours_of_the_ion_that_moves_farthest": {"at_the_limiting_saddle": "3 N at 1.86 to 2.04 Å and 3 Zn at 2.38 to 2.51 Å", "nearest_other_atom_there": "N at 2.78 Å", "nearest_N_there_had_they_not_moved": "1.75 to 2.13 Å", "nearest_N_when_it_is_on_its_lattice_site": "4 at 2.03 Å"}, "size_correction_in_the_barrier_eV": 0.01, "by_the_learned_potential_alone": {"barrier_eV": 0.33, "energies_along_the_limiting_hop_without_size_correction_eV": [0.07, 0.21, 0.27, 0.31, 0.36, 0.26, 0.08], "limiting_hop_bows_by_Å": 0.5}}, "ground_state": {"method": "r²SCAN", "program": "dft", "energy_above_hull_meV_per_atom": 0, "magnetic_order": "none"}, "notes_on_the_results": {"notes": ["As the potential relaxes it, without DFT, the interstitial can rest in several forms. Form A is at (0.00, 0.47, 0.19), with 3 N at 1.91 to 1.99 Å, 1 W at 2.72 Å and 5 Zn at 2.39 to 2.58 Å. Form B, which is 0.03 eV higher, is at (0.00, 0.45, 0.80), with 3 N at 1.97 to 2.16 Å, 2 more N at 2.44 Å, 1 W at 2.71 Å and 5 Zn at 2.36 to 2.58 Å. Form C, which is 0.71 eV higher, is at (0.25, 0.01, 0.26), with 3 N at 2.00 Å, 2 W at 2.49 Å and 4 Zn at 2.45 to 2.54 Å.", "The potential's figures are counted from its own lowest form, which it puts 0.03 eV below the one that is lowest in HSE06.", "For comparison, r²SCAN by the DFT code puts the limiting saddle 0.26 eV above the same form of the interstitial, with the same correction for the cell's size, where HSE06 has 0.33.", "On the interstitial as r²SCAN had relaxed it, HSE06 found forces of 0.31 eV/Å (rms), and took 1 step, which moved atoms by up to 0.02 Å. On the saddle as r²SCAN had relaxed it, HSE06 found forces of 0.32 eV/Å (rms), and took 1 step, which moved atoms by up to 0.09 Å.", "Of 40 candidate hops, the potential has a finished band for 28. The search dropped 5 of the 40 beforehand, for lying over about 5 eV halfway or for sliding to another resting place. With no correction for the cell's size, it has the limiting hop's top at 0.36 eV. The lowest hops that this calculation left to the potential are one from form B to form A, of 2.06 Å along c, with its top at 0.45 eV; one from form A to form A, in which 2 atoms move together, by 2.44 and 2.22 Å, at 0.67 eV; one from form A to form C, in which 2 atoms move together, by 2.29 and 1.97 Å, at 0.77 eV. Those with no finished band include one from form A to form C, in which 2 atoms move, by 2.44 and 2.35 Å, whose roughly relaxed middle lies at 0.72 eV (though its saddle is probably over 0.76).", "In the supercell the potential has 0.36 eV for the saddle that limits its own easiest path, and on the same structures, with no atom moved, a second potential, PET-OMat, has 0.32 eV."]}, "run_times": {"this_property": ["HSE06 single point, 8 runs: from 9 s (16 atoms, 3×3×3 k-mesh) to 34 s (65 atoms, 1 k-point, charged cell) on 16 vCPUs, summing to 3.0 min.", "r²SCAN single point, 7 runs: from 9 s (16 atoms, 3×3×3 k-mesh) to 28 s (65 atoms, 1 k-point, charged cell) on 4 vCPUs, summing to 2.4 min.", "The learned potential PET-MAD, relaxations and nudged elastic bands for an interstitial's hops, then single points of the smaller cell in PET-OMat (65 atoms, at least 28 paths, minima and saddles relaxed again with 257 atoms): 3.1 h on 16 vCPUs (AMD EPYC).", "The learned potential PET-MAD, finite-difference Hessian to precondition DFT's steps, 3 runs (65 atoms): 59 to 78 s each on 4 vCPUs (AMD EPYC), summing to 3.5 min.", "Together these used 51 vCPU-hours."]}}